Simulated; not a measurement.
{"formula": "PuNi4Cd", "space_group": "F-43m", "property": "magnetic ground state among collinear orders", "method": {"name": "r²SCAN", "program": "dft", "known_error": "On compounds of Ce, Yb and the actinides in our tests, it told rightly whether a magnet has a net moment or is an antiferromagnet in 29 of 41, and gave moments to 30 of 43 that have no magnetic order."}, "notes": ["The moments are spins alone, and a site's is that within a sphere whose radius is about 0.4 of its atom's shortest bond.", "The values with spin–orbit coupling rest on a further run, with no atom moved and the spins started along c. All the others leave it out. A small change in an actinide's spin doesn't show that the coupling matters little.", "The polarisation is averaged over about 0.1 eV.", "Moments that are too large can reverse the polarisation's sign, as they do in iron.", "A partly filled 5f shell has several states in r²SCAN, and a calculation can end in one that is up to 0.1 eV per atom above the lowest, with another gap and another ranking of the magnetic orders. In our tests, r²SCAN's volumes for metals with moments on plutonium ran from 6% too small to 10% too large.", "The moments on plutonium are the spins alone, without the orbital moment, which opposes the spin and is usually as large or larger. The real moments on plutonium, and their order, may be quite different, and in many such metals they vanish. With five 5f electrons plutonium's real moment is about 1 μB at most, and with six it is zero, so a larger spin here doesn't mean a larger real moment.", "The fillings of the 5f orbitals in these states weren't compared, so some of the difference between them may not be a coupling of the spins.", "In our tests r²SCAN made most magnetic metals' net moments too large, a few by over half. A weak moment can be several times too large, and even a large one may not be real.", "DFT can miss strong correlation in the 5f bands of plutonium, so the real states at the Fermi level may be quite different."], "caution": "Some of these results are doubtful; see the notes after them.", "structure": {"cell": {"a": 7}, "sites": [["Pu", "4a", 0, 0, 0], ["Ni", "16e", 0.6236, 0.6236, 0.6236], ["Cd", "4c", 0.25, 0.25, 0.25]], "relaxed_in": "r²SCAN", "starting_structure": "a calculated one from the Open Quantum Materials Database"}, "values": {"magnetic_order": "ferrimagnetic", "kind_of_order_is_decided_in_this_method": true, "net_moment_μB_per_formula_unit": 0.42, "magnetisation_T": 0.057, "site_moments_μB": {"Pu": [4.36, -4.5], "Ni": {"from": -0.01, "to": 0.32}}, "spin_polarisation_at_fermi_level_percent": 3, "with_spin_orbit": {"sizes_of_spin_moments_μB": {"Pu": 4.14, "Ni": 0.12}, "net_spin_moment_μB_per_formula_unit": 0.0}, "without_it_on_the_same_k_points": {"sizes_of_spin_moments_μB": {"Pu": 4.52, "Ni": {"from": 0.11, "to": 0.35}}, "net_spin_moment_μB_per_formula_unit": 0.74}, "list_of_orders": [{"order": "the ground state's order (spins opposed in half of the Pu–Pu pairs at 4.95 Å and all at 7.00 Å)", "energy_meV_per_magnetic_atom": -16.9}, {"order": "parallel spins on Pu with Ni opposed", "energy_meV_per_magnetic_atom": 0}, {"order": "spins opposed in 2/3 of the Pu–Pu pairs at 4.95 Å and none at 7.00 Å", "energy_meV_per_magnetic_atom": 72}, {"order": "spins opposed in 2/3 of the Pu–Pu pairs at 4.95 Å and 1/3 at 7.00 Å", "energy_meV_per_magnetic_atom": 108}]}, "ground_state": {"method": "r²SCAN", "program": "dft", "energy_above_hull_meV_per_atom": 0}, "notes_on_the_results": {"notes": ["By their coarse meshes of k-points, the list's energies can be several meV off.", "Spins are opposed in half of the Pu–Pu pairs at 4.95 Å and in all at 7.00 Å.", "This is the lowest state found from five collinear starts. The list's distances and energies, per Pu, are from rougher runs with fewer k-points, on the structure relaxed from parallel spins. With the full k-points, this state lies 24 meV per Pu below the state whose large Pu spins are parallel. Relaxing the crystal in its magnetic order failed or led to another order, so its structure is not its own minimum."]}}